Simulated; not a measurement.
{"formula": "SrPdS2", "space_group": "Cmcm", "property": "spin–orbit splittings at the band edges", "method": {"name": "r²SCAN with spin–orbit coupling", "program": "dft", "known_error": "In our tests on 11 semiconductors with no atom heavier than tellurium, r²SCAN's split-off energies were typically 5% under the measured ones (in Carrier and Wei, arXiv:cond-mat/0403409), while its gaps are usually too narrow, and its spin splittings have had only one test against measurement (Sakano et al., arXiv:1205.3005)."}, "notes": ["The bands, and so the gap, were made self-consistent with spin–orbit coupling, with no atom moved.", "The crystal has an inversion, which with time reversal keeps every level twofold, so no band's spins are split.", "Coordinates of k are in the reciprocal axes of the conventional cell."], "values": {"r²SCAN_gap_without_the_coupling_eV": 0.55, "r²SCAN_gap_with_the_coupling_eV": 0.55, "valence_top_at": "near k = (0.72, 0, 0)", "conduction_bottom_at": "Γ", "valence_spin_splitting_meV": 0, "valence_spin_splitting_coefficient_α_eV_Å": 0, "conduction_spin_splitting_meV": 0, "conduction_spin_splitting_coefficient_α_eV_Å": 0}, "structure": {"cell": {"a": 6.716, "b": 9.944, "c": 5.629}, "sites": [["Sr", "4c", 0, 0.3515, 0.25], ["Pd", "4a", 0, 0, 0], ["S", "8g", 0.2417, 0.1008, 0.25]], "relaxed_in": "r²SCAN", "starting_structure": "a calculated one from the Open Quantum Materials Database"}, "ground_state": {"method": "r²SCAN", "program": "dft", "energy_above_hull_meV_per_atom": 91, "magnetic_order": "none"}, "notes_on_the_results": {"notes": ["Without the coupling, neither edge is a threefold level that lies clear of the other bands, so no split-off energy is given.", "The remaining notes are on the crystal's structure and ground state.", "At its size, the gap in r²SCAN is typically 20 to 40% too narrow, by our tests, and can be under half the real one."]}, "run_times": {"this_property": ["r²SCAN+SOC single point with band energies (8 atoms, 72 k-points, with a search for the band edges over many further k-points): 9 s on 16 vCPUs (AMD EPYC)."]}}